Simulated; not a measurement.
{"material": "amorphous W₇₉N₂₁", "nominal_atomic_percent": {"N": 21.0, "W": 79.0}, "how_its_cells_were_made": "The learned potential PET-MAD-S 1.6 cooled 6 melts of about 100 atoms (starting temperature 4500 K) at 99 K/ps, with its pressure corrected to DFT's, to 45% of their starting temperature, and then to 300 K in a few ps. VASP, in r²SCAN at one k-point, without spin, then relaxed each glass's atoms and volume at 0 K. Springs keep nitrogen atoms from pairing while a cell is hot, so a real melt might lose that nitrogen as gas. So fast a quench leaves more disorder than a real glass has, and the composition may really crystallise or unmix.", "cell": "Number 3 of 6. One cell's values scatter about the glass's.", "atoms_in_the_cell": {"N": 22, "W": 81}, "structure": {"method": "A learned potential's quench, relaxed in r²SCAN by VASP.", "cubic_cell_side_angstrom": 11.443, "positions_angstrom": {"N": [[7.7, 11.3, 4.99], [1.35, 6.72, 9.84], [0.86, 5.22, 5.43], [2.22, 5.46, 2.01], [4.13, 1.37, 7.85], [5.66, 6.62, 7.88], [8.39, 0.49, 8.44], [2.91, 6.9, 7.91], [0.04, 9.32, 8.94], [7.83, 10.95, 1.74], [6.63, 3.97, 7.83], [7.17, 9.52, 7.28], [6.04, 7.0, 10.85], [9.96, 6.93, 10.77], [9.97, 4.97, 7.79], [9.61, 9.56, 10.93], [5.49, 9.83, 4.16], [4.24, 8.5, 0.79], [2.99, 9.48, 4.12], [7.89, 2.42, 3.87], [8.23, 8.26, 2.24], [5.31, 9.42, 8.93]], "W": [[8.09, 6.16, 2.14], [3.93, 10.84, 8.11], [5.9, 10.39, 5.95], [9.25, 3.83, 6.26], [1.06, 1.2, 5.83], [2.31, 9.54, 0.99], [3.72, 1.15, 5.86], [10.32, 5.35, 0.64], [2.42, 9.91, 6.16], [0.08, 3.52, 7.91], [6.35, 8.04, 1.1], [4.2, 8.13, 4.88], [3.75, 0.64, 0.98], [8.48, 8.33, 8.21], [1.56, 6.85, 6.42], [5.03, 1.3, 9.76], [8.16, 5.88, 4.72], [4.21, 5.82, 6.47], [7.97, 3.89, 0.6], [0.68, 7.16, 2.01], [7.98, 6.29, 10.65], [3.69, 3.53, 10.6], [6.4, 3.74, 9.82], [2.25, 2.32, 3.53], [3.77, 3.92, 2.0], [2.28, 2.02, 8.51], [2.45, 11.41, 10.33], [9.43, 3.72, 9.63], [2.4, 5.57, 4.08], [6.46, 4.44, 5.89], [4.99, 5.88, 9.57], [8.75, 9.7, 5.84], [9.24, 1.28, 5.03], [9.76, 6.78, 6.62], [8.1, 1.4, 10.38], [2.19, 3.76, 6.28], [4.69, 3.26, 7.58], [4.59, 9.74, 10.72], [0.0, 9.92, 2.26], [0.79, 3.63, 10.58], [6.72, 7.45, 6.36], [5.63, 5.34, 0.75], [9.69, 10.54, 9.19], [11.41, 3.35, 4.87], [0.29, 9.97, 10.87], [11.21, 8.73, 7.03], [0.88, 11.06, 8.06], [9.78, 8.16, 3.86], [11.0, 6.04, 9.3], [11.23, 1.27, 9.97], [5.77, 2.39, 0.8], [2.15, 5.66, 11.39], [9.71, 8.18, 0.9], [2.16, 11.13, 3.46], [11.0, 1.16, 3.07], [4.31, 3.62, 4.7], [6.42, 11.23, 0.45], [10.91, 5.79, 4.0], [4.59, 9.83, 2.41], [10.23, 2.52, 0.71], [6.51, 3.75, 3.12], [6.74, 10.78, 8.99], [11.17, 10.52, 5.09], [6.46, 1.62, 5.24], [6.88, 8.41, 3.79], [7.99, 1.53, 2.08], [9.64, 11.28, 0.61], [2.35, 5.07, 8.68], [1.26, 8.39, 4.2], [7.4, 2.08, 7.61], [10.13, 1.32, 7.48], [0.74, 4.0, 2.07], [4.77, 1.24, 3.25], [7.91, 5.57, 8.17], [4.32, 8.3, 7.6], [8.96, 10.57, 3.28], [9.42, 3.72, 3.11], [1.05, 0.96, 1.01], [1.98, 8.55, 8.93], [5.43, 6.12, 3.71], [3.64, 6.99, 1.9]]}}, "density": {"method": "The volume that VASP's r²SCAN gave after the learned potential's quench.", "known_error": "Against 31 measured amorphous metals it was 3% high on average, and its root-mean-square error in a change was 9%.", "g_per_cm3": 16.8}, "resistivity": {"method": "Calculated by the Kubo–Greenwood formula, in r²SCAN without spin, by our plane-wave PAW DFT code, at 500 eV on a shifted 3×3×3 mesh. The formula's delta function is broadened to a half-width of 0.1 eV at 1/e of its height. The conductivity is averaged over the axes. The structure is VASP's relaxed one, with no thermal motion, so the temperature enters only by the Fermi function. Spin–orbit coupling, localisation beyond the cell, and a real sample's impurities, voids and surfaces are left out.", "known_error": "It narrowly missed our bar on 93 measured amorphous metals with under 40% of Mn, Fe and Co. It was about 10% low on average, and the root-mean-square error of the logarithm was 26% (32% among films), against 53% for one constant. By a split made afterwards, the 71 that are based on transition metals give 21% against 28%, with 83% of clearly different pairs in the right order, where our bar is 85%. All ten that measure over 300 µΩ cm came out at 0.4 to 0.7 of that. Only one of the 93 held nitrogen, and none was a boride or phosphide of an early transition metal.", "at_300_k_microohm_cm": 158.0, "at_other_broadenings_microohm_cm": {"0.05 eV": 167.0, "0.2 eV": 154.0, "0.4 eV": 155.0}, "notes_on_the_results": {"cautions": ["Among the checked alloys that were calculated at 100 to 200 µΩ cm, one constant did as well as this method (22%), so a small difference from another such alloy may not be real."]}}, "density_of_states": {"method": "Our sums over the same levels, in r²SCAN without spin, by our plane-wave PAW DFT code, each broadened by exp(−x²/s²) with s = 0.15 eV, and counting both spins.", "known_error": "It wasn't checked against measurements. A measured Sommerfeld coefficient is larger than the bare one, by the electrons' coupling to vibrations and spins.", "at_the_fermi_level_per_ev_and_atom": 0.52}, "run_times": ["r²SCAN ground state and Kubo–Greenwood sums in our DFT code (103 atoms): 228 s on 16 vCPUs (AMD EPYC)."]}